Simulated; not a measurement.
{"formula": "BaSrYBiO6", "space_group": "P222", "property": "relaxed structure and formation energy", "method": {"name": "r²SCAN", "program": "dft", "known_error": "On oxides and halides in our tests, it missed measured formation enthalpies by 0.07 eV per atom and volumes by 1% on average. Its competing phases and elements may have used any of our builds. Put on one zero, their energies agreed within 0.13 meV per atom in nine of ten, but about one magnetic run in fifty ended in another state."}, "notes": ["A learned potential took the relaxation's first steps, and DFT finished it. No distortion of lower symmetry was looked for, except any that an order of spins or orbitals brings, so the crystal may be unstable against one.", "The values with spin–orbit coupling rest on a further run, with no atom moved. All the others leave it out. In our tests on four compounds of Pb, formation energies lay 0.12 eV per atom below measured enthalpies on average without the coupling, and 0.03 below with it.", "The hull is built from a list of measured and predicted phases of these elements, in the same method. Most of those were relaxed by a learned potential and then loosely by DFT, which in a few left the potential's cell as it was.", "In our tests the cohesive energies of 22 transition metals missed by 0.4 eV per atom on average, and a compound carries its elements' errors in proportion.", "Without spin–orbit coupling, which lowers free atoms of Tl, Pb, Bi and Po, the cohesive energy is too high.", "A label such as Ba1 counts that element's sites, in the structure's order.", "The relaxed crystal is itself among the listed phases, one from the Materials Project.", "The gap in r²SCAN is typically 20 to 30% too narrow, by our tests."], "caution": "Some of these results are doubtful; see the notes after them.", "structure": {"cell": {"a": 8.522, "b": 8.535, "c": 8.487}, "sites": [["Ba", "1a", 0, 0, 0], ["Ba", "1b", 0.5, 0, 0], ["Ba", "1c", 0, 0.5, 0], ["Ba", "1g", 0, 0.5, 0.5], ["Sr", "1d", 0, 0, 0.5], ["Sr", "1e", 0.5, 0.5, 0], ["Sr", "1f", 0.5, 0, 0.5], ["Sr", "1h", 0.5, 0.5, 0.5], ["Y", "4u", 0.2517, 0.2498, 0.7479], ["Bi", "4u", 0.2523, 0.2496, 0.253], ["O", "4u", 0.0083, 0.2681, 0.2192], ["O", "4u", 0.2096, 0.214, 0.4929], ["O", "4u", 0.239, 0.0073, 0.2174], ["O", "4u", 0.2727, 0.4923, 0.2886], ["O", "4u", 0.2906, 0.2836, 0.0092], ["O", "4u", 0.493, 0.2285, 0.2957]], "relaxed_in": "r²SCAN", "before_relaxation": {"source": "a calculated one from the Materials Project", "space_group": "P222", "cell": {"a": 8.622, "b": 8.627, "c": 8.631}, "sites": [["Ba", "1a", 0, 0, 0], ["Ba", "1b", 0.5, 0, 0], ["Ba", "1c", 0, 0.5, 0], ["Ba", "1g", 0, 0.5, 0.5], ["Sr", "1d", 0, 0, 0.5], ["Sr", "1e", 0.5, 0.5, 0], ["Sr", "1f", 0.5, 0, 0.5], ["Sr", "1h", 0.5, 0.5, 0.5], ["Y", "4u", 0.2518, 0.2496, 0.7475], ["Bi", "4u", 0.2522, 0.2496, 0.2533], ["O", "4u", 0.0073, 0.2798, 0.2244], ["O", "4u", 0.2116, 0.2146, 0.4941], ["O", "4u", 0.2258, 0.0061, 0.2188], ["O", "4u", 0.2862, 0.4931, 0.2898], ["O", "4u", 0.2893, 0.284, 0.0079], ["O", "4u", 0.4942, 0.2124, 0.2892]]}}, "values": {"formation_energy_eV_per_atom": -2.654, "energy_above_hull_meV_per_atom": 18, "cohesive_energy_eV_per_atom": 5.38, "band_gap_eV": 2.67, "gap_is_direct": true, "least_direct_gap_eV": 2.67, "density_g_per_cm3": 6.66, "volume_Å3_per_atom": 15.43, "magnetic_order": "none", "formation_energy_with_spin_orbit_eV_per_atom": -2.607, "band_gap_with_spin_orbit_eV": 2.71, "least_direct_gap_with_spin_orbit_eV": 2.71, "dimensions_of_bonding": 3, "is_polar": false, "nearest_neighbours_Å": {"Bi–O": 2.09, "Y–O": 2.21, "Sr–O": 2.56, "Ba–O": 2.72}, "neighbours": {"Ba1": "8 O (4 at 2.75 and 4 at 2.95 Å) [distorted BaO₈ cube; 4 more O at 3.46 Å]", "Ba2 and Ba4": "12 O at 2.89 to 3.18 Å", "Ba3": "12 O (4 at 2.72, 4 at 3.09 and 4 at 3.38 Å) [distorted BaO₁₂ cuboctahedron]", "Sr1 and Sr3": "12 O (4 at 2.56 to 2.61 and 8 at 3.08 to 3.30 Å)", "Sr2": "8 O (4 at 2.57 and 4 at 3.12 Å) [4 more O at 3.42 Å]", "Sr4": "8 O (4 at 2.64 and 4 at 2.90 Å) [distorted SrO₈ cube; 4 more O at 3.48 Å]", "Y": "6 O at 2.21 to 2.26 Å [YO₆ octahedron]", "Bi": "6 O (3 at 2.09, 1 at 2.10 and 2 at 2.11 Å) [BiO₆ octahedron]", "O1": "1 Bi at 2.11 Å, 1 Y at 2.24 Å, 3 Ba (1 at 2.72, 1 at 2.95 and 1 at 3.10 Å) and 1 Sr at 3.30 Å", "O2": "1 Bi at 2.09 Å, 1 Y at 2.22 Å, 2 Sr at 2.56 and 3.08 Å and 1 Ba at 3.03 Å", "O3": "1 Bi at 2.09 Å, 1 Y at 2.22 Å, 2 Ba at 2.75 and 2.89 Å and 2 Sr at 3.15 and 3.27 Å", "O4": "1 Bi at 2.10 Å, 1 Y at 2.23 Å, 2 Sr at 2.64 and 3.12 Å and 2 Ba at 2.94 and 3.38 Å", "O5": "1 Bi at 2.11 Å, 1 Y at 2.26 Å, 1 Sr at 2.57 Å and 2 Ba at 3.01 and 3.09 Å", "O6": "1 Bi at 2.09 Å, 1 Y at 2.21 Å, 2 Sr at 2.61 and 2.90 Å and 1 Ba at 3.18 Å"}, "shortest_distances_of_other_pairs_Å": {"Sr–Bi": 3.66, "Sr–Y": 3.67, "Ba–Bi": 3.69, "Ba–Y": 3.69}, "lowest_mixture_of_other_formulas": [{"formula": "Sr2YBiO6", "space_group": "P2_1/c", "share_of_atoms": 0.5, "formation_energy_eV_per_atom": -2.67, "structure_is_by_analogy": true}, {"formula": "Ba2YBiO6", "space_group": "C2/m", "share_of_atoms": 0.5, "formation_energy_eV_per_atom": -2.674, "structure_is_by_analogy": true}], "energy_above_that_mixture_meV_per_atom": 18}, "notes_on_the_results": {"notes": ["Through its 8 to 12 O, each Ba shares faces with 0 to 2 Ba, 2 Sr, 0 to 4 Y and 0 to 4 Bi, edges with 0 to 4 Ba, 0 to 2 Sr, 0 to 4 Y and 0 to 4 Bi, and corners with 4 Ba and 4 to 8 Sr. Through its 8 to 12 O, each Sr shares faces with 0 to 4 Ba, 0 to 2 Sr, 0 to 4 Y and 0 to 4 Bi, edges with 0 to 2 Ba, 0 to 4 Sr, 0 to 4 Y and 0 to 4 Bi, and corners with 4 to 8 Ba. Through its 6 O, Y shares faces with 3 Ba and 2 Sr, edges with 1 Ba and 2 Sr, and corners with 6 Bi. Through its 6 O, Bi shares faces with 3 Ba and 2 Sr, edges with 1 Ba and 2 Sr, and corners with 6 Y.", "The formation energy is relative to bcc Ba, fcc Sr (ferromagnetic in r²SCAN, unlike the real metal; the moments lower that metal by about 8 meV per Sr atom), hcp Y (ferromagnetic in r²SCAN, unlike the real metal; the moments lower that metal by about 40 meV per Y atom), rhombohedral Bi and O₂ molecules.", "Learned potentials relaxed some other structures of this formula and put them higher, and DFT didn't calculate them, so one may still be lower. The nearest is in space group F-43m, and is estimated to lie about 40 meV per atom higher.", "No moments survive from a start with parallel spins.", "The band gap is direct, at Γ."]}, "run_times": {"relaxation_and_ground_state": ["The learned potential PET-MAD, first guess at the structure, which DFT may not use (40 atoms): 14 s on 4 vCPUs (AMD EPYC).", "r²SCAN single point, 2 runs (40 atoms): 20 s (54 k-points) and 29 s (3×3×3 k-mesh, spin-polarised) on 16 vCPUs (AMD EPYC).", "r²SCAN single point (40 atoms, 3×3×3 k-mesh): 38 s on 4 vCPUs (AMD EPYC).", "r²SCAN relaxation (40 atoms, 3×3×3 k-mesh, 5 steps): 21 s on 16 vCPUs (AMD EPYC).", "r²SCAN single point with band energies, 2 runs (40 atoms, 3×3×3 k-mesh): 15 s (bands at 4 k-points) and 47 s (bands at 42 k-points) on 16 vCPUs (AMD EPYC).", "r²SCAN+SOC single point with band energies (40 atoms, 3×3×3 k-mesh, bands at 11 k-points): 65 s on 16 vCPUs (AMD EPYC).", "Together these used 56 vCPU-minutes."]}}